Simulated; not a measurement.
{"formula": "MgTiIrCu", "space_group": "F-43m", "property": "Mössbauer parameters", "of": {"nucleus": "193Ir"}, "method": {"name": "r²SCAN", "program": "dft", "known_error": "In our tests its isomer shifts missed 7 measured ones by 0.12 mm/s on average, of a range of 2.5, but none was in an alloy."}, "notes": ["The parameters are for atoms at rest. They are calculated with harder PAW data than usual. Velocities are for the γ ray of 73 keV.", "The isomer shift is against Ir metal, from the density at the nucleus by a straight line that is fitted to the measured shifts of 7 sites. So few sites make the known error itself unsure, and five of them are complex ions, which we calculated in salts of our own choice.", "The values leave out spin–orbit coupling."], "structure": {"cell": {"a": 6.153}, "sites": [["Mg", "4a", 0, 0, 0], ["Ti", "4b", 0.5, 0.5, 0.5], ["Ir", "4c", 0.25, 0.25, 0.25], ["Cu", "4d", 0.75, 0.75, 0.75]], "relaxed_in": "r²SCAN", "starting_structure": "a calculated one from the Alexandria database"}, "values": {"sites": {"Ir": {"isomer_shift_mm_per_s": 1.87, "quadrupole_splitting_mm_per_s": 0}}}, "ground_state": {"method": "r²SCAN", "program": "dft", "energy_above_hull_meV_per_atom": 70, "magnetic_order": "none"}, "notes_on_the_results": {"notes": ["By Löwdin's projections, Ir's d orbitals hold 8.32 electrons. These counts move charge from anions to cations, so they compare only between sites with like neighbours, and to about 0.03 electron."]}, "run_times": {"this_property": ["r²SCAN single point with electric field gradients, 2 runs (4 atoms, 800 eV cutoff): 63 s (19×19×19 k-mesh) and 2.3 min (26×26×26 k-mesh) on 4 vCPUs (Intel Xeon).", "r²SCAN single point (4 atoms, 15×15×15 k-mesh): 15 s on 4 vCPUs (Intel Xeon).", "Together these used 14 vCPU-minutes."]}}